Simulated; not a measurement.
{"material": "amorphous SiO₂/largely crystalline HfO₂ with an oxide layer of 50% B and 50% Pa, at 3.6×10¹⁴ cations/cm²", "family": "thinner and thicker dipole layers between amorphous silica and largely crystalline hafnia", "design": {"dopant": "Pa", "codopant": "B", "share": 50, "cations": 4}, "added_cations_1e14_per_cm2": {"B": 1.81, "Pa": 1.81}, "method": "Learned potentials made this structure. NEP89 quenched the two films, and PET-MAD relaxed them, and then, with every mass set to 25 u, melted the middle of the stack at 5000 K, held it at 3200 K for 4.5 ps, cooled it to 1400 K in 9 ps and then to 100 K, and relaxed it. r²SCAN at 500 eV (PAW, Γ point, dipole correction) then relaxed it for up to 12 steps, towards 0.12 eV/Å. Atoms tagged 0 stayed where the potentials put them, and those tagged 2 moved as one body. The undoped stacks' and crystalline oxides' values were calculated beforehand in the DFT code, with the same PAW files. A threshold shift is the vacuum step of a blank, which is the same stack with a layer of HfO₂, less this stack's. The blank's layer has as many cations as this one. What HSE06 adds to the blank is taken from a blank with eight. No cell was tested for whether bonds still join the silica to the hafnia.", "check_against_measurements": "At this dose the method failed its check. With La, Al and Y, mean shifts from the blank were 0.165 V off, where predicting no shift gives 0.166, though the three came out in the measured order. From the stack with no layer, which wasn't the check's zero, they were 0.05 V off. The measured values were interpolated or scaled from other doses, and the other elements and quantities are unchecked at this one. No measured shift was compared for B. No measured shift was compared for Pa.", "limits": "There is no silicon channel, gate metal or fixed charge, and the layer was put at the interface by hand. The potentials have no explicit long-range electrostatics. PET-MAD's energies favour large dipoles more than r²SCAN's do, so it probably exaggerates differences between layers. The slab's free faces can set its gap. The melt's height is fixed by an assumed volume for each oxide, which the added thickness mostly repeats.", "note": "This is one small glass. Its step scatters from glass to glass by 0.6 to 1.2 V, depending on the layer, so only the mean of many is a prediction. A state's shares are as the DFT code divides it among the atoms, and another division would give other shares.", "zero_of_the_shifts": "The blank only adds HfO₂ to HfO₂, which should shift nothing, yet its vacuum step lies 0.21 ± 0.05 V from that of the stack with no layer, for an unknown cause. So the zero of these shifts is unsure by about that much, and those from the blank were mostly more negative than the measured ones.", "threshold_shift_of_all_cells_V": {"mean": -0.231, "standard_error": 0.065, "cells": 126, "mean_from_the_stack_with_no_layer": -0.014}, "r2SCAN": {"vacuum_step_hafnia_less_silica_eV": -1.826, "slab_gap_eV": 3.272, "highest_filled_state_shares": {"O": 0.73, "Si": 0.0, "Hf": 0.02, "Pa": 0.24, "B": 0.0}, "lowest_empty_state_shares": {"O": 0.12, "Si": 0.0, "Hf": 0.02, "Pa": 0.85, "B": 0.0}, "threshold_shift_V": 0.743, "largest_force_left_eV_per_angstrom": 0.07, "dopants": {"B": {"effective_coordination_number": 2.93, "oxygen_bond_angstrom": 1.373, "share_of_its_oxygens_on_Si": 0.33, "share_of_its_oxygens_on_Hf": 0.67}, "Pa": {"effective_coordination_number": 4.81, "oxygen_bond_angstrom": 2.128, "share_of_its_oxygens_on_Si": 0.09, "share_of_its_oxygens_on_Hf": 0.82}}, "Si_O_Si_bridges": 44, "oxygens_on_one_Si": 8, "O_O_bonds": 0}, "structure_from_the_learned_potentials": {"cell_angstrom": [10.5, 10.5, 28.0], "elements": "O O Si Si Si Si O Si O O O Si O O O O O O O O Si Si Si Si O O O O O O O Si O O O O O O Si O Si O O O Si Si Si Si O O Si Si Si O O O Si O O O O O O Si Si Si O O O O O O Hf O O O Hf O Hf O O Hf Hf O Hf O O O O Hf O Hf Hf O O O O O O O O O O O O O O O O Hf O O Hf Hf O Hf O O O O Hf Hf Hf O Hf Hf Hf Hf O O O O O O Hf O O O O Hf Hf O O Hf Pa Pa O B O O O O O O O B", "tags": "010000111110011101010010010000100010011011011011111011111011000100110000112111222221222122211122112221212111111212222112121212211211222112112121111111111111", "positions_angstrom": [[1.488, 1.186, 7.04], [3.887, 1.504, 10.017], [5.208, 3.607, 6.384], [2.001, 6.512, 8.605], [0.108, 1.765, 7.735], [2.524, 10.424, 6.814], [0.327, 3.848, 11.204], [8.22, 1.273, 11.874], [3.543, 3.672, 11.667], [4.46, 1.182, 12.481], [7.258, 2.553, 12.202], [10.142, 4.735, 8.034], [2.964, 9.984, 8.333], [9.206, 8.849, 10.85], [4.147, 9.314, 10.398], [7.555, 0.198, 12.88], [0.076, 7.246, 5.241], [3.428, 6.404, 16.77], [6.92, 10.474, 6.253], [0.4, 8.258, 13.002], [5.449, 0.636, 6.587], [6.545, 5.991, 6.526], [4.334, 5.095, 11.548], [3.738, 6.014, 6.249], [5.057, 3.62, 8.001], [6.649, 3.863, 10.03], [7.717, 6.801, 5.77], [5.443, 2.107, 5.907], [2.614, 6.814, 5.416], [1.752, 9.341, 5.882], [2.314, 7.332, 9.971], [5.653, 4.68, 9.064], [9.348, 0.839, 7.225], [1.266, 7.563, 7.609], [8.443, 7.607, 13.092], [9.539, 5.99, 7.214], [3.376, 6.123, 7.834], [2.812, 8.787, 12.406], [9.689, 4.966, 10.906], [9.103, 8.836, 6.355], [1.847, 8.502, 13.693], [0.269, 1.822, 9.384], [10.342, 3.314, 7.254], [8.106, 0.751, 10.331], [7.0, 4.016, 11.6], [9.23, 7.217, 6.17], [3.448, 2.03, 11.519], [7.159, 7.536, 14.081], [4.533, 5.34, 9.961], [9.224, 4.656, 9.369], [0.441, 2.23, 10.988], [4.172, 0.146, 9.212], [3.318, 7.984, 11.08], [8.361, 4.829, 11.816], [10.169, 6.468, 11.26], [2.314, 8.294, 18.677], [9.654, 7.817, 12.05], [7.96, 9.428, 8.45], [1.855, 1.709, 11.565], [6.591, 9.26, 10.815], [6.523, 4.466, 5.958], [3.907, 4.44, 5.821], [3.986, 0.092, 6.067], [7.961, 9.636, 10.081], [1.427, 7.761, 5.992], [8.323, 10.082, 7.023], [5.749, 4.772, 12.303], [3.825, 6.603, 11.897], [5.176, 6.732, 6.059], [1.083, 5.178, 8.645], [6.45, 5.825, 8.177], [5.37, 0.556, 8.206], [7.242, 1.504, 18.608], [6.027, 8.241, 18.21], [7.498, 4.336, 20.937], [9.155, 8.273, 18.771], [6.014, 9.642, 16.398], [9.305, 5.683, 19.082], [7.499, 8.117, 22.316], [0.504, 6.871, 20.735], [3.999, 4.342, 20.947], [5.75, 5.453, 21.22], [3.997, 8.12, 22.322], [0.412, 8.521, 16.959], [5.749, 0.209, 21.229], [0.499, 4.341, 20.946], [9.249, 1.571, 22.709], [7.496, 5.766, 17.204], [2.248, 1.576, 22.716], [3.999, 2.872, 22.34], [5.749, 1.573, 22.706], [0.573, 7.133, 18.608], [7.504, 7.027, 18.705], [0.415, 0.64, 17.072], [2.249, 9.268, 22.753], [2.249, 4.021, 22.759], [3.303, 1.133, 16.729], [9.802, 1.605, 11.977], [9.245, 4.017, 22.758], [0.502, 9.595, 20.936], [3.991, 1.623, 20.753], [5.635, 5.772, 18.992], [2.247, 6.826, 22.7], [4.152, 8.909, 16.868], [7.497, 1.619, 20.751], [7.976, 3.23, 17.827], [0.378, 3.361, 17.424], [5.774, 2.956, 19.098], [6.906, 5.991, 14.456], [6.088, 4.246, 17.588], [5.395, 0.007, 14.705], [3.987, 6.871, 20.736], [9.461, 9.824, 17.551], [0.501, 8.118, 22.321], [5.751, 9.264, 22.748], [2.249, 0.214, 21.234], [7.499, 9.591, 20.93], [2.279, 0.475, 19.046], [7.699, 0.032, 17.128], [3.997, 9.596, 20.937], [5.744, 9.957, 12.528], [0.499, 2.872, 22.341], [4.099, 1.863, 18.555], [9.25, 6.821, 22.688], [0.773, 1.836, 18.701], [9.249, 5.452, 21.22], [2.248, 5.458, 21.225], [4.075, 7.359, 18.437], [5.608, 0.379, 19.134], [5.752, 4.018, 22.759], [6.335, 3.97, 15.504], [5.789, 1.553, 16.894], [5.747, 6.824, 22.687], [0.501, 1.623, 20.754], [7.499, 2.87, 22.337], [2.242, 5.75, 19.047], [9.287, 0.692, 19.085], [9.248, 9.262, 22.746], [2.289, 5.006, 15.367], [9.328, 4.659, 17.118], [9.25, 0.208, 21.23], [4.147, 3.662, 17.171], [7.497, 6.865, 20.733], [2.196, 4.534, 17.379], [4.702, 2.156, 15.08], [2.206, 9.813, 16.78], [2.443, 7.331, 14.689], [7.342, 4.845, 15.037], [1.866, 9.794, 14.661], [8.662, 4.545, 15.251], [7.289, 8.394, 15.49], [2.401, 3.01, 18.862], [5.869, 8.172, 13.338], [0.486, 5.874, 17.097], [3.121, 2.656, 14.346], [2.712, 6.259, 15.506]]}, "structure_after_r2SCAN": {"cell_angstrom": [10.5, 10.5, 28.0], "elements": "O O Si Si Si Si O Si O O O Si O O O O O O O O Si Si Si Si O O O O O O O Si O O O O O O Si O Si O O O Si Si Si Si O O Si Si Si O O O Si O O O O O O Si Si Si O O O O O O Hf O O O Hf O Hf O O Hf Hf O Hf O O O O Hf O Hf Hf O O O O O O O O O O O O O O O O Hf O O Hf Hf O Hf O O O O Hf Hf Hf O Hf Hf Hf Hf O O O O O O Hf O O O O Hf Hf O O Hf Pa Pa O B O O O O O O O B", "tags": "010000111110011101010010010000100010011011011011111011111011000100110000112111222221222122211122112221212111111212222112121212211211222112112121111111111111", "positions_angstrom": [[1.488, 1.186, 7.04], [3.864, 1.532, 9.964], [5.208, 3.607, 6.384], [2.001, 6.512, 8.605], [0.108, 1.765, 7.735], [2.524, 10.424, 6.814], [0.237, 3.852, 11.209], [8.221, 1.273, 11.873], [3.416, 3.783, 11.51], [4.428, 1.4, 12.414], [7.26, 2.548, 12.196], [10.142, 4.735, 8.034], [2.964, 9.984, 8.333], [9.119, 8.859, 10.809], [4.128, 9.356, 10.416], [7.524, 0.19, 12.85], [0.076, 7.246, 5.241], [3.235, 6.415, 16.517], [6.92, 10.474, 6.253], [0.207, 8.317, 12.954], [5.449, 0.636, 6.587], [6.545, 5.991, 6.526], [4.298, 5.155, 11.505], [3.738, 6.014, 6.249], [5.057, 3.62, 8.001], [6.608, 3.812, 10.018], [7.717, 6.801, 5.77], [5.443, 2.107, 5.907], [2.614, 6.814, 5.416], [1.752, 9.341, 5.882], [2.307, 7.329, 9.961], [5.653, 4.68, 9.064], [9.348, 0.839, 7.225], [1.266, 7.563, 7.609], [8.278, 7.625, 13.031], [9.539, 5.99, 7.214], [3.376, 6.123, 7.834], [2.634, 8.841, 12.269], [9.614, 4.977, 10.891], [9.103, 8.836, 6.355], [1.663, 8.62, 13.54], [0.23, 1.826, 9.38], [10.342, 3.314, 7.254], [8.114, 0.799, 10.315], [6.948, 3.988, 11.58], [9.23, 7.217, 6.17], [3.374, 2.143, 11.41], [6.972, 7.665, 13.99], [4.59, 5.439, 9.951], [9.194, 4.661, 9.348], [0.387, 2.244, 10.974], [4.172, 0.146, 9.212], [3.287, 8.015, 11.051], [8.267, 4.864, 11.776], [10.077, 6.485, 11.239], [1.974, 8.349, 18.314], [9.506, 7.822, 11.999], [7.96, 9.428, 8.45], [1.82, 1.734, 11.496], [6.52, 9.383, 10.734], [6.523, 4.466, 5.958], [3.907, 4.44, 5.821], [3.986, 0.092, 6.067], [7.926, 9.693, 10.048], [1.427, 7.761, 5.992], [8.323, 10.082, 7.023], [5.662, 4.691, 12.278], [3.822, 6.664, 11.894], [5.176, 6.732, 6.059], [1.083, 5.178, 8.645], [6.45, 5.825, 8.177], [5.37, 0.556, 8.206], [6.92, 1.645, 18.258], [5.717, 8.36, 17.964], [7.145, 4.43, 20.562], [8.81, 8.386, 18.378], [5.692, 9.795, 16.227], [8.972, 5.788, 18.702], [7.146, 8.211, 21.941], [0.15, 6.964, 20.36], [3.646, 4.436, 20.572], [5.396, 5.546, 20.845], [3.644, 8.214, 21.947], [0.089, 8.603, 16.599], [5.396, 0.302, 20.854], [0.146, 4.435, 20.571], [8.895, 1.665, 22.334], [7.151, 5.84, 16.86], [1.894, 1.67, 22.341], [3.645, 2.966, 21.965], [5.396, 1.667, 22.332], [0.216, 7.212, 18.224], [7.196, 7.124, 18.334], [0.086, 0.687, 16.719], [1.896, 9.362, 22.378], [1.895, 4.114, 22.384], [3.014, 1.18, 16.401], [9.799, 1.585, 11.998], [8.892, 4.11, 22.383], [0.148, 9.689, 20.562], [3.638, 1.717, 20.378], [5.302, 5.874, 18.651], [1.894, 6.92, 22.325], [3.843, 8.982, 16.622], [7.144, 1.712, 20.376], [7.637, 3.354, 17.497], [0.014, 3.434, 17.064], [5.423, 3.076, 18.791], [6.541, 6.156, 14.308], [5.718, 4.34, 17.258], [5.149, 0.101, 14.512], [3.634, 6.965, 20.361], [9.091, 9.897, 17.099], [0.147, 8.212, 21.946], [5.398, 9.358, 22.373], [1.896, 0.308, 20.859], [7.146, 9.685, 20.555], [1.918, 0.546, 18.676], [7.385, 0.268, 16.749], [3.644, 9.689, 20.562], [5.668, 10.1, 12.417], [0.145, 2.965, 21.966], [3.765, 1.968, 18.207], [8.897, 6.915, 22.313], [0.395, 1.9, 18.322], [8.896, 5.546, 20.845], [1.895, 5.552, 20.85], [3.789, 7.456, 18.147], [5.279, 0.459, 18.748], [5.399, 4.112, 22.384], [5.952, 4.064, 15.18], [5.448, 1.728, 16.628], [5.394, 6.918, 22.312], [0.147, 1.717, 20.379], [7.145, 2.963, 21.962], [1.854, 5.809, 18.691], [8.948, 0.75, 18.705], [8.894, 9.355, 22.371], [2.038, 5.145, 15.037], [8.983, 4.741, 16.74], [8.897, 0.302, 20.854], [3.79, 3.726, 16.83], [7.144, 6.959, 20.358], [1.847, 4.597, 17.034], [4.344, 2.249, 14.776], [1.904, 9.868, 16.529], [2.283, 7.521, 14.581], [6.963, 4.948, 14.762], [1.661, 9.964, 14.425], [8.281, 4.601, 14.899], [7.118, 8.526, 15.411], [2.032, 3.075, 18.487], [5.722, 8.337, 13.222], [0.147, 5.952, 16.708], [2.733, 2.73, 14.081], [2.523, 6.358, 15.266]]}, "run_times": ["melt and quench of 2 cells with the learned potential PET-MAD, 64 runs (156 atoms): 2,902 to 4,770 s each on 4 vCPUs (AMD EPYC).", "r²SCAN relaxation, 127 runs (156 atoms): 248 to 3,036 s each on 16 vCPUs (AMD EPYC, Intel Xeon).", "HSE06 single point, 4 runs (156 atoms): 382 to 562 s each on 16 vCPUs (AMD EPYC)."]}